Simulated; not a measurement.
{"formula": "ScAl7N8", "space_group": "Cm", "property": "a dopant's or impurity's charge states, levels and formation energy", "of": {"defect": "Ni on Sc's site"}, "series": ["Guests on Sc's site in ScAl7N8 (Cm)", "Ni on Sc's site in different crystals"], "results": {"r²SCAN": {"method": {"name": "r²SCAN supercell at one k-point, searched from several starting structures in PBEsol, corrected for its size, and set against HSE06's band edges, with the energies of the states that are stable or nearly so from a larger supercell of 128 atoms", "program": "VASP 6.6.1 for the supercells and the alignment of the band edges, and our DFT code for the host's permittivities, gap in HSE06 and competing phases, with our own scripts for the search, the relaxations and the size correction", "known_error": "As it's run here, against 45 measured levels of 3d metals on a site (19 in Si or Ge), this method was 0.21 eV off on average, or 17% of the gap (101% at worst), and mostly too high, where guessing mid-gap is 24% off. Any that it didn't find in the gap (8) count as at its edge. That missed our pass mark, since it often mistook the change from one guest to another. As it's run here, 30 levels of 3d metals were 0.19 eV from measured ones on average, or 22% of their mean depth, and mostly too high. Any that it didn't find in the gap (1) count as at its edge. The tests of the method as it's run here weren't blind: the calculation, and our rules for which values count, were refined after results on those cases had been seen, though nothing was fitted to them. With earlier builds and no larger supercell, a blind test passed our mark on 28 levels of Ti to Cu, nearly all in tetrahedral semiconductors, whose depths were 0.18 eV from measured ones on average (21% of the mean depth), though both in gaps of over 3.5 eV were 0.8 eV too high. Formation energies were checked only for 8 interstitial 3d metals in Si, and were 0.43 eV (16%) from measured ones on average, and mostly too low.", "formation_energies": "They are VASP's, all raised by 0.04 eV, which is our DFT code's difference from it on single points at a charge of 0, each with its own elements. That is because VASP's PAW files here are lighter."}, "values": {"host_band_gap_in_HSE06_eV": 5.35, "stable_charges": [2, 1, 0, -1, -2], "transition_levels": [{"charges": "+2/+1", "above_valence_band_eV": 0.38, "below_conduction_band_eV": 4.97}, {"charges": "+1/0", "above_valence_band_eV": 0.98, "below_conduction_band_eV": 4.37}, {"charges": "0/-1", "above_valence_band_eV": 2.89, "below_conduction_band_eV": 2.46}, {"charges": "-1/-2", "above_valence_band_eV": 4.89, "below_conduction_band_eV": 0.46}], "formation_energy_with_fermi_level_at_valence_band_top_eV": {"+3": 0.04, "+2": -0.01, "+1": 0.36, "0": 1.34, "-1": 4.23, "-2": 9.12, "-3": 14.95}, "formation_energy_with_fermi_level_in_mid_gap_eV": 1.34, "growth_for_these_energies": {"favours_the_defect": "most", "chemical_potentials_from_elements_at_0_K_eV": {"Ni": 0.0, "Sc": -3.33}, "in_equilibrium_with": ["the phases into which the crystal would decompose, in its place", "N₂ gas at 1000 K and 1 bar", "elemental Ni", "solid ScN from the Materials Project"]}, "unpaired_electrons": {"+2": 1, "+1": 2, "0": 3, "-1": 2, "-2": 1}, "capture_of_a_carrier": {"charge_before": -1, "captures": "hole", "zero_phonon_line_eV": 2.89, "relaxation_energy_eV": 0.54, "mean_phonon_energy_meV": 82, "huang_rhys_factor": 6.5, "classical_barrier_to_nonradiative_capture_eV": 2.59, "emission_peak_if_radiative_eV": 2.35, "emission_width_at_300_K_eV": 0.51}}, "bader_charges": {"method": "Bader's partition of r²SCAN's density in our DFT code, on VASP's structures and spins, in units of e. They are usually much smaller than formal charges.", "by_the_cell's_charge": {"+2": {"guest": 1.2, "atom_that_it_replaces": 1.87, "nearest_neighbours": [{"element": "N", "count": 4, "mean_charge": -1.88, "in_the_perfect_crystal": -2.34}]}, "+1": {"guest": 1.19, "atom_that_it_replaces": 1.87, "nearest_neighbours": [{"element": "N", "count": 4, "mean_charge": -2.03, "in_the_perfect_crystal": -2.34}]}, "0": {"guest": 1.18, "atom_that_it_replaces": 1.87, "nearest_neighbours": [{"element": "N", "count": 4, "mean_charge": -2.18, "in_the_perfect_crystal": -2.34}]}, "−1": {"guest": 1.01, "atom_that_it_replaces": 1.87, "nearest_neighbours": [{"element": "N", "count": 4, "mean_charge": -2.32, "in_the_perfect_crystal": -2.34}]}, "−2": {"guest": 0.54, "atom_that_it_replaces": 1.87, "nearest_neighbours": [{"element": "N", "count": 4, "mean_charge": -2.37, "in_the_perfect_crystal": -2.34}]}}}, "second_code": {"method": "Our DFT code repeated the stable states in r²SCAN as single points on VASP's structures and spins, with its own PAW files and its own energies of the elements. It then searched each for a lower electronic state, with the spin free and the atoms held. The structures, the band edges, any change in a larger supercell and any hydrogen-like estimate are taken from the first calculation, so those aren't checked.", "levels_above_valence_band": {"(+2/+1)": {"VASP_eV": 0.38, "dft_eV": 0.39, "difference_as_percent_of_the_gap": 0.3}, "(+1/0)": {"VASP_eV": 0.98, "dft_eV": 0.98, "difference_as_percent_of_the_gap": 0.0}, "(0/−1)": {"VASP_eV": 2.89, "dft_eV": 2.89, "difference_as_percent_of_the_gap": 0.0}, "(−1/−2)": {"VASP_eV": 4.89, "dft_eV": 4.92, "difference_as_percent_of_the_gap": 0.6}}, "formation_energy_from_the_elements_in_mid_gap": {"VASP_eV": 4.64, "dft_eV": 4.67, "difference_as_percent": 0.8}, "search_by_charge": {"+2": "It found no state more than 0.05 eV lower.", "+1": "It found no state more than 0.05 eV lower.", "0": "It found no state more than 0.05 eV lower.", "−1": "It found no state more than 0.05 eV lower.", "−2": "It found no state more than 0.05 eV lower."}}}, "HSE06": {"method": {"name": "HSE06 supercell at one k-point, with the atoms relaxed from where r²SCAN left them after a search in PBEsol, and corrected for its size, with r²SCAN's changes of energy in a larger supercell of 128 atoms", "program": "Our DFT code, after the semilocal runs in VASP 6.6.1, with our own scripts for the search, the relaxations and the size correction", "known_error": "As it's run here, against 45 measured levels of 3d metals on a site (19 in Si or Ge), this method was 0.18 eV off on average, or 16% of the gap (101% at worst), where guessing mid-gap is 24% off. Any that it didn't find in the gap (7) count as at its edge. That missed our pass mark, since it often mistook the change from one guest to another. As it's run here, 30 levels of 3d metals were 0.18 eV from measured ones on average, or 21% of their mean depth. Any that it didn't find in the gap (5) count as at its edge. The tests of the method as it's run here weren't blind: the calculation, and our rules for which values count, were refined after results on those cases had been seen, though nothing was fitted to them."}, "values": {"host_band_gap_eV": 5.35, "stable_charges": [1, 0, -1, -2], "transition_levels": [{"charges": "+1/0", "above_valence_band_eV": 0.47, "below_conduction_band_eV": 4.88}, {"charges": "0/-1", "above_valence_band_eV": 2.46, "below_conduction_band_eV": 2.88}, {"charges": "-1/-2", "above_valence_band_eV": 4.92, "below_conduction_band_eV": 0.42}], "capture_of_a_carrier": {"charge_before": 0, "captures": "electron", "zero_phonon_line_eV": 2.88, "relaxation_energy_eV": 0.69, "mean_phonon_energy_meV": 90, "huang_rhys_factor": 7.6, "classical_barrier_to_nonradiative_capture_eV": 1.75, "emission_peak_if_radiative_eV": 2.19, "emission_width_at_300_K_eV": 0.6}}}, "DD-RSH-CAM": {"method": {"name": "DD-RSH-CAM supercell at one k-point, with the atoms relaxed from where r²SCAN left them after a search in PBEsol, and corrected for its size, with r²SCAN's changes of energy in a larger supercell of 128 atoms", "program": "Our DFT code, after the semilocal runs in VASP 6.6.1, with our own scripts for the search, the relaxations and the size correction", "known_error": "As it's run here, against 42 measured levels of 3d metals on a site (19 in Si or Ge), this method was 0.23 eV off on average, or 19% of the gap (89% at worst), where guessing mid-gap is 24% off. Any that it didn't find in the gap (7) count as at its edge. That missed our pass mark, since it often mistook the change from one guest to another. It gave no value for 3 more. As it's run here, 27 levels of 3d metals were 0.44 eV from measured ones on average, or 51% of their mean depth. We count that as a miss. Any that it didn't find in the gap (7) count as at its edge. It gave no value for 3 more, which may be the harder ones. The tests of the method as it's run here weren't blind: the calculation, and our rules for which values count, were refined after results on those cases had been seen, though nothing was fitted to them."}, "values": {"host_band_gap_eV": 6.0, "stable_charges": [1, 0, -1], "transition_levels": [{"charges": "+1/0", "above_valence_band_eV": 0.68, "below_conduction_band_eV": 5.32}, {"charges": "0/-1", "above_valence_band_eV": 2.55, "below_conduction_band_eV": 3.45}], "capture_of_a_carrier": {"charge_before": 0, "captures": "electron", "zero_phonon_line_eV": 3.45, "relaxation_energy_eV": 0.83, "mean_phonon_energy_meV": 90, "huang_rhys_factor": 9.2, "classical_barrier_to_nonradiative_capture_eV": 2.05, "emission_peak_if_radiative_eV": 2.62, "emission_width_at_300_K_eV": 0.67}}}}, "agreement": "The functionals r²SCAN, HSE06 and DD-RSH-CAM agree that this defect can turn positive (a donor level) or negative (an acceptor level), but not on its charges: in r²SCAN it is stable at a charge of +2, +1, 0, −1 and −2; in HSE06 at +1, 0, −1 and −2; in DD-RSH-CAM at +1, 0 and −1. A level counts here however deep it is, and needn't dope the crystal. Of the levels that can be compared, (0/−1) differs most: r²SCAN, HSE06 and DD-RSH-CAM put it 54%, 46% and 42% of the way up their gaps, and differ by 12% of the gap. These results aren't independent: the hybrids start from r²SCAN's structures and spins, or from each other's, and try no other charge, and r²SCAN takes HSE06's band edges.", "formation_energy_from_the_elements_in_mid_gap": {"about": "The guest comes from its element at 0 K, and any atom that it replaces returns to its own, so no compound limits their chemical potentials. The Fermi level is in the middle of HSE06's gap, and each method has its own lowest charge there. The elements have r²SCAN's structures and magnetic orders in each method, but for weak moments and moves worth under 0.05 eV, and any change that r²SCAN found in a larger supercell is added in each. Unless it's noted otherwise, the r²SCAN and rev-vdW-DF2 values are VASP's, shifted by our DFT code's difference from it on single points in r²SCAN. The HSE06 value comes from the same code and supercells as its levels, with no dispersion forces. The rev-vdW-DF2 value comes from single points in VASP on r²SCAN's structures and spins, at each charge within 0.5 eV of the lowest in r²SCAN. HSE06's and rev-vdW-DF2's formation energies haven't been checked against measurements. The charge in mid-gap is 0 in r²SCAN, −1 in HSE06, 0 in rev-vdW-DF2. HSE06's value rests on elemental Ni and Sc, and a hybrid is poorly suited to a magnetic metal.", "r²SCAN": {"program": "VASP, shifted towards our DFT code", "charge": 0, "energy_eV": 4.67}, "HSE06": {"program": "our DFT code", "charge": -1, "energy_eV": 4.17, "by_charge_with_fermi_level_at_valence_band_top_eV": {"+1": 3.91, "0": 4.38, "−1": 6.84, "−2": 11.77}}, "rev-vdW-DF2": {"program": "VASP, shifted towards our DFT code", "charge": 0, "energy_eV": 4.95}, "agreement": {"on_the_sign": "they agree", "spread_eV": 0.78, "spread_as_percent_of_the_mean_size": 17}}, "explaining_quantities": {"about": "These are for the first supercell, and the charges that came out stable, except those whose energy is only an estimate. Each functional relaxes from the last one's structure, and stops once it's predicted to gain under 8 meV more (16 in r²SCAN, after its first step), so distances may be a few hundredths of an Å off its own minimum, or still the last one's. One k-point can split bonds that should be equal, by as much as 6% for a soft centre in a narrow gap, and so a splitting of that size doesn't show a real distortion. A guest's move off its site may be false too. Orbitals are Kohn–Sham ones at the supercell's one k-point, which misses the band edges, and count from that functional's own valence-band top with no correction for the cell's charge, so they aren't transition levels. The nearest atoms needn't all be bonded.", "host_band_edges_on_r²SCAN's_structure_with_the_mean_potentials_aligned": {"r²SCAN": {"valence_band_top_eV": 0.0, "conduction_band_bottom_eV": 4.67}, "HSE06": {"valence_band_top_eV": -0.62, "conduction_band_bottom_eV": 4.72}}, "host_static_permittivity_in_r²SCAN_principal_values": [8.4, 8.5, 10.1], "r²SCAN": {"moments_and_shares": "within VASP's atomic spheres", "nearest_atoms_of_the_replaced_atom_Å": {"N": [2.03, 2.03, 2.04, 2.07]}, "by_charge": {"+2": {"no_atom_moved_in_this_functional": true, "nearest_atoms_Å": {"N": [1.85, 1.85, 1.86, 1.87]}, "guest_off_its_site_Å": 0.03, "largest_move_of_a_host_atom_Å": 0.2, "the_cell's_moment_μB": 1, "moment_on_the_guest_μB": 0.66, "highest_filled_orbital": {"eV": 0.01, "percent_on_the_guest": 34}, "lowest_empty_orbital": {"eV": 0.48, "percent_on_the_guest": 42}}, "+1": {"no_atom_moved_in_this_functional": true, "nearest_atoms_Å": {"N": [1.89, 1.89, 1.9, 1.9]}, "guest_off_its_site_Å": 0.02, "largest_move_of_a_host_atom_Å": 0.16, "the_cell's_moment_μB": 2, "moment_on_the_guest_μB": 1.29, "highest_filled_orbital": {"eV": 0.27, "percent_on_the_guest": 33}, "lowest_empty_orbital": {"eV": 0.63, "percent_on_the_guest": 39}}, "0": {"no_atom_moved_in_this_functional": true, "nearest_atoms_Å": {"N": [1.93, 1.93, 1.94, 1.95]}, "guest_off_its_site_Å": 0.06, "largest_move_of_a_host_atom_Å": 0.11, "the_cell's_moment_μB": 3, "moment_on_the_guest_μB": 1.78, "highest_filled_orbital": {"eV": 0.5, "percent_on_the_guest": 32}, "lowest_empty_orbital": {"eV": 2.2, "percent_on_the_guest": 71}}, "-1": {"no_atom_moved_in_this_functional": true, "nearest_atoms_Å": {"N": [1.98, 1.99, 1.99, 2.02]}, "guest_off_its_site_Å": 0.07, "largest_move_of_a_host_atom_Å": 0.08, "the_cell's_moment_μB": 2, "moment_on_the_guest_μB": 1.55, "highest_filled_orbital": {"eV": 2.02, "percent_on_the_guest": 72}, "lowest_empty_orbital": {"eV": 3.52, "percent_on_the_guest": 84}}, "-2": {"no_atom_moved_in_this_functional": true, "nearest_atoms_Å": {"N": [1.97, 1.98, 2.01, 2.3]}, "guest_off_its_site_Å": 0.34, "largest_move_of_a_host_atom_Å": 0.11, "the_cell's_moment_μB": 1, "moment_on_the_guest_μB": 0.95, "highest_filled_orbital": {"eV": 3.45, "percent_on_the_guest": 83}, "lowest_empty_orbital": {"eV": 4.66, "percent_on_the_guest": 88}}}}, "HSE06": {"moments_and_shares": "Hirshfeld's and Voronoi's, in our DFT code", "nearest_atoms_of_the_replaced_atom_Å": {"N": [2.02, 2.02, 2.03, 2.07]}, "by_charge": {"+1": {"nearest_atoms_Å": {"N": [1.88, 1.88, 1.89, 1.91]}, "guest_off_its_site_Å": 0.02, "largest_move_of_a_host_atom_Å": 0.16, "the_cell's_moment_μB": 2, "moment_on_the_guest_μB": 1.62, "highest_filled_orbital": {"eV": 0.01, "percent_on_the_guest": 11}, "lowest_empty_orbital": {"eV": 1.25, "percent_on_the_guest": 19}}, "0": {"nearest_atoms_Å": {"N": [1.92, 1.92, 1.92, 1.94]}, "guest_off_its_site_Å": 0.05, "largest_move_of_a_host_atom_Å": 0.13, "the_cell's_moment_μB": 3, "moment_on_the_guest_μB": 1.97, "highest_filled_orbital": {"eV": 0.27, "percent_on_the_guest": 10}, "lowest_empty_orbital": {"eV": 3.43, "percent_on_the_guest": 61}}, "-1": {"nearest_atoms_Å": {"N": [2.0, 2.0, 2.0, 2.03]}, "guest_off_its_site_Å": 0.05, "largest_move_of_a_host_atom_Å": 0.05, "the_cell's_moment_μB": 2, "moment_on_the_guest_μB": 1.68, "highest_filled_orbital": {"eV": 1.4, "percent_on_the_guest": 42}, "lowest_empty_orbital": {"eV": 5.12, "percent_on_the_guest": 71}}, "-2": {"nearest_atoms_Å": {"N": [1.99, 2.0, 2.04, 2.32]}, "guest_off_its_site_Å": 0.34, "largest_move_of_a_host_atom_Å": 0.09, "the_cell's_moment_μB": 1, "moment_on_the_guest_μB": 0.96, "highest_filled_orbital": {"eV": 3.18, "percent_on_the_guest": 68}, "lowest_empty_orbital": {"eV": 6.24, "percent_on_the_guest": 4}}}}, "DD-RSH-CAM": {"moments_and_shares": "Hirshfeld's and Voronoi's, in our DFT code", "nearest_atoms_of_the_replaced_atom_Å": {"N": [2.02, 2.02, 2.03, 2.07]}, "by_charge": {"+1": {"nearest_atoms_Å": {"N": [1.88, 1.88, 1.88, 2.07]}, "guest_off_its_site_Å": 0.04, "largest_move_of_a_host_atom_Å": 0.14, "the_cell's_moment_μB": 2, "moment_on_the_guest_μB": 2.18, "highest_filled_orbital": {"eV": -0.07, "percent_on_the_guest": 0}, "lowest_empty_orbital": {"eV": 2.11, "percent_on_the_guest": 8}}, "0": {"nearest_atoms_Å": {"N": [1.91, 1.91, 1.92, 1.94]}, "guest_off_its_site_Å": 0.04, "largest_move_of_a_host_atom_Å": 0.13, "the_cell's_moment_μB": 3, "moment_on_the_guest_μB": 2.3, "highest_filled_orbital": {"eV": 0.08, "percent_on_the_guest": 2}, "lowest_empty_orbital": {"eV": 5.13, "percent_on_the_guest": 65}}, "-1": {"nearest_atoms_Å": {"N": [2.02, 2.02, 2.02, 2.05]}, "guest_off_its_site_Å": 0.04, "largest_move_of_a_host_atom_Å": 0.05, "the_cell's_moment_μB": 2, "moment_on_the_guest_μB": 1.83, "highest_filled_orbital": {"eV": 0.74, "percent_on_the_guest": 21}, "lowest_empty_orbital": {"eV": 7.07, "percent_on_the_guest": 1}}}}}, "structure": {"host": {"relaxed_in": "r²SCAN", "relaxed_by": "our DFT code", "cell": {"a": 10.037, "b": 6.322, "c": 7.426, "beta": 132.42}, "sites": [["Sc", "2a", 0, 0, 0], ["Al", "2a", 0.0914, 0, 0.6677], ["Al", "2a", 0.5068, 0, 0.0055], ["Al", "2a", 0.5827, 0, 0.6645], ["Al", "4b", 0.2545, 0.253, 0.5017], ["Al", "4b", 0.3413, 0.2476, 0.1728], ["N", "2a", 0.2063, 0, 1.0004], ["N", "2a", 0.2828, 0, 0.6684], ["N", "2a", 0.7005, 0, 0.0034], ["N", "2a", 0.7621, 0, 0.6476], ["N", "4b", 0.0329, 0.2643, 0.1804], ["N", "4b", 0.4455, 0.2523, 0.5034]], "starting_structure": "an ordered model of a disordered alloy, made by putting other elements into a structure from the Materials Project or the Crystallography Open Database and relaxing it with the learned potential PET-OMat"}, "defect_in_r²SCAN": {"supercell_vectors_Å": [[-5.012, 6.322, 5.48], [5.012, 6.322, -5.48], [-5.026, 6.322, -5.484]], "the_16_nearest_atoms_from_the_guest_by_charge_Å": {"+2": [["N", -0.53, -1.49, 0.95], ["N", -0.54, 1.5, 0.95], ["N", -0.58, 0.0, -1.76], ["N", 1.87, 0.0, 0.02], ["Al", -2.52, -1.54, 0.95], ["Al", -2.52, 1.55, 0.95], ["Al", -2.55, 0.0, -1.78], ["Al", 2.48, -1.59, 0.99], ["Al", 2.48, 1.6, 0.99], ["Al", 2.51, 0.0, -1.85], ["N", -3.12, 0.0, 0.03], ["Al", 0.03, -1.59, -2.69], ["Al", 0.03, 1.6, -2.69], ["Al", 0.04, -3.14, 0.0], ["Al", 0.04, 3.14, 0.0], ["Al", 0.03, -1.54, 2.8]], "+1": [["N", -0.51, -1.57, 0.92], ["N", 1.89, 0.0, 0.02], ["N", -0.53, 1.57, 0.92], ["N", -0.58, 0.0, -1.81], ["Al", -2.47, -1.55, 0.91], ["Al", -2.47, 1.56, 0.91], ["N", -3.09, 0.0, 0.01], ["Al", 2.48, -1.59, 0.96], ["Al", 2.48, 1.59, 0.96], ["Al", -2.52, 0.0, -1.81], ["Al", 2.5, 0.0, -1.85], ["Al", 0.02, -1.57, -2.7], ["Al", 0.02, 1.58, -2.7], ["Al", 0.04, -3.15, -0.01], ["Al", 0.03, 3.15, 0.0], ["Al", 0.03, 1.57, 2.75]], "0": [["N", -0.6, 1.58, 0.94], ["N", -0.6, -1.58, 0.94], ["N", -0.65, 0.0, -1.83], ["N", 1.95, 0.0, 0.0], ["Al", 2.46, 1.56, 0.94], ["Al", 2.46, -1.56, 0.94], ["Al", 2.49, 0.0, -1.83], ["Al", -2.5, -1.56, 0.92], ["Al", -2.5, 1.56, 0.92], ["Al", -0.02, -1.56, -2.69], ["Al", -0.02, 1.56, -2.69], ["Al", -0.01, -3.13, 0.01], ["Al", -0.01, 3.13, 0.01], ["Al", -2.56, 0.0, -1.8], ["N", -3.14, 0.0, 0.01], ["Al", -0.02, -1.56, 2.73]], "-1": [["N", -0.65, 0.0, -1.87], ["N", -0.58, 1.6, 1.03], ["N", -0.58, -1.6, 1.03], ["N", 2.01, 0.0, 0.06], ["Al", 2.51, 0.0, -1.75], ["Al", 0.0, 1.54, -2.64], ["Al", 0.0, -1.55, -2.64], ["Al", -2.45, 1.55, 0.99], ["Al", -2.51, 0.0, -1.76], ["Al", -2.45, -1.56, 0.99], ["Al", 2.48, 1.54, 1.0], ["Al", 2.48, -1.55, 1.0], ["Al", 0.01, 3.1, 0.08], ["Al", 0.01, -3.1, 0.08], ["N", -3.11, 0.0, 0.07], ["Al", 0.01, 1.57, 2.78]], "-2": [["N", -0.8, 0.29, -1.77], ["N", -0.72, -1.4, 1.21], ["N", 1.99, 0.25, 0.18], ["N", -0.7, 1.87, 1.14], ["Al", -0.1, -1.27, -2.45], ["Al", -0.09, -2.8, 0.19], ["Al", 2.39, 0.25, -1.63], ["Al", 2.37, -1.29, 1.11], ["Al", -2.57, -1.3, 1.11], ["Al", -0.11, 1.81, -2.51], ["Al", -2.64, 0.27, -1.63], ["Al", 2.36, 1.8, 1.11], ["Al", -0.11, -1.32, 2.92], ["N", -3.25, 0.25, 0.19], ["Al", -2.54, 1.8, 1.09], ["Al", -0.12, 3.34, 0.21]]}}}, "notes": {"on all the methods": ["Charges from +3 to −3 were calculated, in a supercell of 64 atoms whose images lie 9.8 Å apart. There, at one mean-value k-point, away from Γ, VASP relaxed 95 defect structures with PBEsol, and then, with r²SCAN, the best at each charge that the defect held. A relaxation stops, often at its first step in the second functional, once it is predicted to gain under 4 meV more in the first or 8 meV in the second (16 after its first step), and that gain is counted. One that runs out of steps may have up to 50 meV left. The size correction (after Kumagai and Oba) uses a static permittivity of 8.4 to 10.1 by axis. Of the structures in PBEsol, 44 began from random distortions, at charges of +3, +2, +1, 0, −1, −2 and −3. Where PBEsol left other forms near the best there, the lowest few were relaxed in r²SCAN too. Last, six in PBEsol began from the best structure of a nearby charge. That stage found no clearly lower state that is counted.", "Only the nearest neighbours are listed, so longer bonds may be left out.", "Every value leaves out spin–orbit coupling, which in r²SCAN hardly changes the host's gap.", "The host was relaxed with its symmetry kept. On a coarser k-mesh that both codes took, VASP's gap with the supercell's PAW files differs from our DFT code's in HSE06 by −0.011 eV (−0.2%), and in DD-RSH-CAM by −0.051 eV (−0.8%). The conduction-band bottom is set by our DFT code's gap, so depths below it from VASP's cells would change by as much against VASP's own.", "DD-RSH-CAM's share of exact exchange comes from the electronic permittivity in r²SCAN, and wasn't made self-consistent. Fitted to the screening in the random-phase approximation on r²SCAN's bands, its inverse range is 1.42 Å⁻¹.", "The search can still miss a lower structure. In 91 settled defects of a random sample, twelve further random starting structures at each charge that they held lowered the least energy at some Fermi level by over 0.1 eV in 11, in r²SCAN's first supercell. The median of those falls was 0.4 eV (17% of the gap), and the largest 1.9 eV. Counting unstable charges too, 27 of 424 states fell by over 0.1 eV. This record's values include no such further random structures.", "To scale any error here, 0.1 eV is 1.9% of this crystal's gap in HSE06. The tests and other runs of ours that the methods' notes cite mostly used earlier builds of the programs."], "on r²SCAN": ["Aligned by the mean electrostatic potential, HSE06's valence-band top lies 0.62 eV below r²SCAN's, and its conduction-band bottom 0.05 eV above r²SCAN's, whose gap is 4.67 eV with the supercell's settings. Unless it is said below, a deep level stays put while those edges move, so its depth changes by that edge's shift.", "With r²SCAN, VASP also relaxed the states that are stable or nearly so in a larger supercell, of 128 atoms whose images lie 11.9 Å apart, and corrected them likewise. That changed their energies by −0.06 eV at +3, +0.04 eV at +2, −0.01 eV at +1, −0.01 eV at 0, −0.03 eV at −1 and −0.02 eV at −2. The results include those changes, while the structures and the relaxation that follows a capture are the first cell's. Any other charge takes the change of the nearest one that was repeated. Counting from the valence-band top, the first cell alone gave (+2/+1) at 0.43 eV; (+1/0) at 0.98 eV; (0/−1) at 2.91 eV; (−1/−2) at 4.88 eV.", "At a charge of −1, with two unpaired electrons and 85% of the atoms' spin on one Ni, it has 4 N at 1.98 to 2.02 Å, where Sc had 4 N at 2.02 to 2.07 Å. At a charge of −2, with one unpaired electron and 91% of the atoms' spin on one Ni, it has 4 N at 1.97 to 2.30 Å, where Sc had 4 N at 2.02 to 2.07 Å, and lies 0.3 Å off the site. At a charge of 0, with three unpaired electrons and 68% of the atoms' spin on one Ni, it has 4 N at 1.94 Å, where Sc had 4 N at 2.02 to 2.07 Å. At a charge of +1, with two unpaired electrons and 65% of the atoms' spin on one Ni, it has 4 N at 1.89 Å, where Sc had 4 N at 2.02 to 2.07 Å. At a charge of +2, with one unpaired electron and 64% of the atoms' spin on one Ni, it has 4 N at 1.86 Å, where Sc had 4 N at 2.02 to 2.07 Å.", "These energies put the crystal 84 meV per atom above its competing phases of other formulas, so it is taken as level with them, which narrows the chemical potentials' range or fixes them.", "At a charge of −1 the defect can capture a hole from the valence-band top, which frees 2.89 eV. The atoms then move, by 0.9 amu^½ Å in mass-weighted distance, and give 0.54 eV to phonons, so the emission peaks at 2.35 eV. Of that relaxation, 0.23 eV is the correction for the cell's size, mostly for the ions' polarisation beyond it. The motion and its forces are only those within the cell. By the forces that set off that motion, the phonons' mean energy is 82 meV, and so the Huang–Rhys factor is 6.5. That makes the band 0.49 eV wide at half its height in the cold, and 0.51 eV at 300 K. The two states' parabolas cross 2.6 eV up, which is the classical barrier to capture without light. Any error in HSE06's gap passes into these energies. Stiff modes rule the phonons' mean energy, so the Huang–Rhys factor is a lower bound. This isn't the light of a transition within Ni's own d or f shells, which wasn't calculated. The hole is taken from its band's edge, though by this method it first traps itself in this crystal, by 0.40 eV, which would lower the zero-phonon line by as much. In our tests of an earlier version of this method in GaN, emission peaks were 0.15 to 0.9 eV too low, or 4 to 26% of its gap.", "Where Ni has a partly filled d or f shell, its levels are less sure, since r²SCAN misplaces such a shell.", "N₂ is taken as no richer than at 1000 K and 1 bar, and all else is at 0 K. With the Fermi level less than 0.01 eV above the valence-band top, or less than 1.12 eV below the conduction-band bottom, its energy is below zero, so it would form until it had pushed the Fermi level back. No growth is in equilibrium with so unstable a crystal. ", "At a charge of +3, where it isn't stable, the last carriers may be the band's own, which only so small a cell holds near the defect. The size correction reaches 2.2 eV in the first supercell, so the energy at a charge of +3 and −3 is less sure. The level (+2/+1) lies inside r²SCAN's own valence band, and would leave the gap if it moved with that edge to HSE06's. By this method, the last hole at a charge of +2 is bound hardly more deeply, if at all, than one that traps itself in the perfect crystal, which gains 0.40 eV with its self-interaction avoided. So it may belong or pass to the host, and that charge may not be stable. HSE06 often makes so wide a gap too narrow, by a few tenths of an eV or, in the widest, by over 2 eV, so levels may lie further from one edge or both than is given, and one just inside the true gap may be missed. The edges' error also passes into the formation energies of charged states, and of those with a shallow or localised carrier.", "The chemical potentials rest on energies at 0 K in r²SCAN, by our DFT code, of the elements, the host and any competing phases, each relaxed within its symmetry and searched for lower magnetic states in small cells. Those phases were picked from lists of known and predicted crystals by earlier calculations and learned potentials' estimates, so one may have been missed. Unmeasured cells that seem to be only the host with a little of the guest weren't counted."], "on HSE06": ["Our DFT code then relaxed the perfect cell and nine of the defect's structures in HSE06, on the same lattice. The perfect cell's atoms moved by up to 0.01 Å, which gained 0.01 eV, and the defect's structures were given the same moves beforehand. The valence-band top and the gap of 5.35 eV are HSE06's by our DFT code for the crystal's own cell, whose atoms were relaxed likewise, but on a k-mesh and with its symmetry kept. That hardly changed the gap.", "At each structure's end our DFT code searched for a lower electronic state, with the net spin free. The atoms were held in that search, so it can miss a state that is lower only once they have moved. For the states that count it found none more than 0.03 eV lower.", "With r²SCAN, VASP also relaxed the states that are stable or nearly so in a larger supercell, of 128 atoms whose images lie 11.9 Å apart, and corrected them likewise. That changed their energies by −0.06 eV at +3, +0.04 eV at +2, −0.01 eV at +1, −0.01 eV at 0, −0.03 eV at −1 and −0.02 eV at −2. HSE06 wasn't run in that cell, and its energies at those charges are given the same changes. Any other charge takes the change of the nearest one that was repeated.", "As the Fermi level rises through the gap, the defect's charge goes from +1 to 0, then −1, then −2. (+1/0) lies 0.47 eV above the valence-band top and 4.88 eV below the conduction-band bottom. (0/−1) lies 2.46 eV above the valence-band top and 2.88 eV below the conduction-band bottom. (−1/−2) lies 4.92 eV above the valence-band top and 0.42 eV below the conduction-band bottom.", "Counting from the valence-band top, the study from r²SCAN's energies, in the same gap, has (+2/+1) at 0.38 eV; (+1/0) at 0.98 eV; (0/−1) at 2.89 eV; (−1/−2) at 4.89 eV.", "At a charge of −1, with two unpaired electrons and 84% of the atoms' spin on one Ni, it has 4 N at 2.00 to 2.03 Å, where Sc had 4 N at 2.02 to 2.06 Å. At a charge of 0, with three unpaired electrons and 65% of the atoms' spin on one Ni, it has 4 N at 1.93 Å, where Sc had 4 N at 2.02 to 2.06 Å. At a charge of −2, with one unpaired electron and 89% of the atoms' spin on one Ni, it has 4 N at 1.99 to 2.32 Å, where Sc had 4 N at 2.02 to 2.06 Å, and lies 0.3 Å off the site. At a charge of +1, with two unpaired electrons and 62% of the atoms' spin on one Ni, it has 4 N at 1.88 to 1.91 Å, where Sc had 4 N at 2.02 to 2.06 Å.", "The defect's own relaxation in HSE06 gained 0.08 eV at +3, 0.03 eV at +2, 0.02 eV at +1, 0.01 eV at 0, 0.02 eV at −1, 0.04 eV at −2 and 0.02 eV at −3.", "At a charge of 0 the defect can capture an electron from the conduction-band bottom, which frees 2.88 eV. The atoms then move, by 0.9 amu^½ Å in mass-weighted distance, and give 0.69 eV to phonons, so the emission peaks at 2.19 eV. Of that relaxation, 0.25 eV is the correction for the cell's size, mostly for the ions' polarisation beyond it. The motion and its forces are only those within the cell. By the forces that set off that motion, the phonons' mean energy is 90 meV, and so the Huang–Rhys factor is 7.6. That makes the band 0.59 eV wide at half its height in the cold, and 0.60 eV at 300 K. The two states' parabolas cross 1.7 eV up, which is the classical barrier to capture without light. Any error in HSE06's gap passes into these energies. Stiff modes rule the phonons' mean energy, so the Huang–Rhys factor is a lower bound. This isn't the light of a transition within Ni's own d or f shells, which wasn't calculated. This hybrid's light, as it's calculated here, wasn't checked against measurement.", "Where Ni has a partly filled d or f shell, its levels are less sure, since its starting structures and spins come from semilocal functionals, and a hybrid too can misplace such a shell.", "HSE06 often makes so wide a gap too narrow, by a few tenths of an eV or, in the widest, by over 2 eV, so levels may lie further from one edge or both than is given, and one just inside the true gap may be missed."], "on DD-RSH-CAM": ["Our DFT code then relaxed the perfect cell and nine of the defect's structures in DD-RSH-CAM, on the same lattice. The perfect cell's atoms moved by up to 0.01 Å, which gained 0.01 eV, and the defect's structures were given the same moves beforehand. The valence-band top and the gap of 6.00 eV are DD-RSH-CAM's by our DFT code for the crystal's own cell, whose atoms were relaxed likewise, but on a k-mesh and with its symmetry kept. That hardly changed the gap. DD-RSH-CAM's share of exact exchange falls from 100% at short range to 22% at long range, which is the inverse of the crystal's electronic permittivity, and is half way between at 0.3 Å.", "At each structure's end our DFT code searched for a lower electronic state, with the net spin free. The atoms were held in that search, so it can miss a state that is lower only once they have moved. At a charge of +3 the state that counts is that search's, with opposed moments and no net spin, and lies 1.58 eV below the state with no net spin from which the search began, which is part of its gain on relaxing.", "With r²SCAN, VASP also relaxed the states that are stable or nearly so in a larger supercell, of 128 atoms whose images lie 11.9 Å apart, and corrected them likewise. That changed their energies by −0.06 eV at +3, +0.04 eV at +2, −0.01 eV at +1, −0.01 eV at 0, −0.03 eV at −1 and −0.02 eV at −2. DD-RSH-CAM wasn't run in that cell, and its energies at those charges are given the same changes. Any other charge takes the change of the nearest one that was repeated.", "As the Fermi level rises through the gap, the defect's charge goes from +1 to 0, then −1. (+1/0) lies 0.68 eV above the valence-band top and 5.32 eV below the conduction-band bottom. (0/−1) lies 2.55 eV above the valence-band top and 3.45 eV below the conduction-band bottom.", "Counting from the valence-band top, the study from r²SCAN's energies, in HSE06's gap of 5.3 eV, has (+2/+1) at 0.38 eV; (+1/0) at 0.98 eV; (0/−1) at 2.89 eV; (−1/−2) at 4.89 eV. That puts (+2/+1) 4.97 eV, (+1/0) 4.37 eV, (0/−1) 2.46 eV and (−1/−2) 0.46 eV below HSE06's conduction-band bottom.", "At a charge of −1, with two unpaired electrons and 92% of the atoms' spin on one Ni, it has 4 N at 2.02 to 2.05 Å, where Sc had 4 N at 2.02 to 2.06 Å. At a charge of 0, with three unpaired electrons and 76% of the atoms' spin on one Ni, it has 4 N at 1.91 to 1.94 Å, where Sc had 4 N at 2.02 to 2.06 Å. At a charge of +1, with two unpaired electrons and 65% of the atoms' spin on one Ni, it has 4 N at 1.88 to 2.07 Å, where Sc had 4 N at 2.02 to 2.06 Å.", "The defect's own relaxation in DD-RSH-CAM gained 1.74 eV at +3, 0.22 eV at +2, 0.19 eV at +1, 0.02 eV at 0, 0.06 eV at −1, 0.06 eV at −2 and 0.05 eV at −3.", "At a charge of 0 the defect can capture an electron from the conduction-band bottom, which frees 3.45 eV. The atoms then move, by 1.0 amu^½ Å in mass-weighted distance, and give 0.83 eV to phonons, so the emission peaks at 2.62 eV. Of that relaxation, 0.26 eV is the correction for the cell's size, mostly for the ions' polarisation beyond it. The motion and its forces are only those within the cell. By the forces that set off that motion, the phonons' mean energy is 90 meV, and so the Huang–Rhys factor is 9.2. That makes the band 0.65 eV wide at half its height in the cold, and 0.67 eV at 300 K. The two states' parabolas cross 2.0 eV up, which is the classical barrier to capture without light. Any error in DD-RSH-CAM's gap passes into these energies. Stiff modes rule the phonons' mean energy, so the Huang–Rhys factor is a lower bound. This isn't the light of a transition within Ni's own d or f shells, which wasn't calculated. This hybrid's light, as it's calculated here, wasn't checked against measurement.", "Where Ni has a partly filled d or f shell, its levels are less sure, since its starting structures and spins come from semilocal functionals, and a hybrid too can misplace such a shell.", "The search can miss holes that are trapped on separate anions, and the hybrid was given a further start for them only where its notes say so, on one choice of atoms. So a state with several holes may lie lower than any here, by some tenths of an eV or more, which would move or add levels on the valence band's side."]}, "run_times": ["HSE06 single point, with a search for lower states, in our DFT code, 2 runs (64 atoms): 113 to 1,145 s each on 8 vCPUs (AMD EPYC, Intel Xeon).", "HSE06 relaxation, with a search for lower states, in our DFT code, 10 runs (64 atoms): 65 to 1,639 s each on 8 vCPUs (AMD EPYC, Intel Xeon).", "HSE06 band edges of the host in our DFT code (16 atoms): 15 s on 16 vCPUs (AMD EPYC).", "HSE06 relaxation of the host's own cell in our DFT code (16 atoms): 73 s on 8 vCPUs (Intel Xeon).", "HSE06 band edges of the host in our DFT code (16 atoms): 43 s on 8 vCPUs (AMD EPYC).", "DD-RSH-CAM single point, with a search for lower states, in our DFT code, 2 runs (64 atoms): 198 to 796 s each on 8 vCPUs (AMD EPYC, Intel Xeon).", "DD-RSH-CAM relaxation, with a search for lower states, in our DFT code, 10 runs (64 atoms): 95 to 2,133 s each on 8 vCPUs (AMD EPYC, Intel Xeon).", "DD-RSH-CAM band edges of the host in our DFT code (16 atoms): 23 s on 16 vCPUs (AMD EPYC).", "DD-RSH-CAM relaxation of the host's own cell in our DFT code (16 atoms): 127 s on 8 vCPUs (Intel Xeon).", "DD-RSH-CAM band edges of the host in our DFT code (16 atoms): 192 s on 8 vCPUs (Intel Xeon).", "HSE06 single point of a reference in our DFT code, 2 runs (1 to 2 atoms): 32 to 205 s each on 8 vCPUs (AMD EPYC, Intel Xeon).", "r²SCAN single point, with a search for lower states, in our DFT code, 6 runs (64 atoms): 20 to 127 s each on 8 vCPUs (AMD EPYC, Intel Xeon).", "r²SCAN single point of a reference in our DFT code, 2 runs (1 to 2 atoms): 8 to 12 s each on 8 vCPUs (AMD EPYC, Intel Xeon)."]}